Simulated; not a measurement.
{"material": "amorphous SiO₂/largely crystalline HfO₂ with an oxide layer of 75% Zr and 25% Ce", "family": "dipole layers between amorphous silica and largely crystalline hafnia", "design": {"dopant": "Ce", "codopant": "Zr", "share": 75}, "added_cations_1e14_per_cm2": {"Ce": 1.81, "Zr": 5.44}, "method": "Learned potentials made this structure. NEP89 quenched the two films, and PET-MAD relaxed them, and then, with every mass set to 25 u, melted the middle of the stack at 5000 K, held it at 3200 K for 4.5 ps, cooled it to 1400 K in 9 ps and then to 100 K, and relaxed it. r²SCAN at 500 eV (PAW, Γ point, dipole correction) then relaxed it for up to 12 steps, towards 0.12 eV/Å. Atoms tagged 0 stayed where the potentials put them, and those tagged 2 moved as one body. The undoped stacks' and crystalline oxides' values were calculated beforehand in the DFT code, with the same PAW files. A threshold shift is the vacuum step of a blank, which is the same stack with a layer of HfO₂, less this stack's.", "check_against_measurements": "This method missed its check: for six elements, differences between mean shifts were 0.32 V off, where 0.25 was allowed and predicting no change gives 0.44. That supports a large change's direction, and not its size. The other quantities are unchecked. No measured shift was compared for Ce. No measured shift was compared for Zr.", "limits": "There is no silicon channel, gate metal or fixed charge, and the layer was put at the interface by hand. The potentials have no explicit long-range electrostatics. PET-MAD's energies favour large dipoles more than r²SCAN's do, so it probably exaggerates differences between layers. The slab's free faces can set its gap. The melt's height is fixed by an assumed volume for each oxide, which the added thickness mostly repeats.", "note": "This is one small glass. Its step scatters from glass to glass by 0.6 to 1.2 V, depending on the layer, so only the mean of many is a prediction. A state's shares are as the DFT code divides it among the atoms, and another division would give other shares.", "zero_of_the_shifts": "The blank only adds HfO₂ to HfO₂, which should shift nothing, yet its vacuum step lies 0.26 ± 0.05 V from that of the stack with no layer, for an unknown cause. So the zero of these shifts is unsure by about that much, and those from the blank were mostly more negative than the measured ones.", "threshold_shift_of_all_cells_V": {"mean": -0.289, "standard_error": 0.06, "cells": 124, "mean_from_the_stack_with_no_layer": -0.02}, "r2SCAN": {"vacuum_step_hafnia_less_silica_eV": -1.103, "slab_gap_eV": 1.218, "highest_filled_state_shares": {"O": 0.95, "Si": 0.0, "Hf": 0.04, "Ce": 0.0, "Zr": 0.01}, "lowest_empty_state_shares": {"O": 0.03, "Si": 0.0, "Hf": 0.0, "Ce": 0.96, "Zr": 0.0}, "threshold_shift_V": -0.235, "largest_force_left_eV_per_angstrom": 0.104, "dopants": {"Ce": {"effective_coordination_number": 4.98, "oxygen_bond_angstrom": 2.24, "share_of_its_oxygens_on_Si": 0.75, "share_of_its_oxygens_on_Hf": 0.33}, "Zr": {"effective_coordination_number": 5.33, "oxygen_bond_angstrom": 2.086, "share_of_its_oxygens_on_Si": 0.64, "share_of_its_oxygens_on_Hf": 0.39}}, "Si_O_Si_bridges": 37, "oxygens_on_one_Si": 23, "O_O_bonds": 0}, "structure_from_the_learned_potentials": {"cell_angstrom": [10.5, 10.5, 30.0], "elements": "O Si O O O O Si O O O Si O O O Si O O Si O Si O Si O O O Si O Si Si O Si Si O O O O Si O O O O O Si O O O O O Si Si Si Si O O O O O O O O Si O O Si Si Si O O Si O Si O Hf O O O Hf Hf Hf O O O Hf Hf O O O Hf Hf O O Hf O O O O Hf O O Hf Hf Hf O O O O O O Hf O Hf O O O O O Hf O Hf Hf O Hf O Hf O O O O O O Hf O Hf O O O O O Hf Hf O O O O Ce O O Zr O Zr O Zr O Zr O O O O Zr Ce Zr O O O O O O O", "tags": "101011110110010110111010100010111101110000100001001010100100000101101100222222211122122112121111122112221122211121212121212121212211221212111211111111111111111111111111", "positions_angstrom": [[6.995, 4.066, 13.747], [9.276, 6.598, 9.21], [3.199, 0.079, 11.704], [2.996, 5.014, 5.493], [0.744, 2.183, 11.463], [5.212, 8.346, 11.191], [2.135, 6.08, 14.968], [1.689, 2.244, 13.996], [1.563, 6.036, 7.224], [8.836, 6.42, 10.749], [1.985, 2.128, 15.613], [9.256, 2.443, 7.778], [2.486, 1.594, 9.218], [2.883, 3.364, 16.192], [8.118, 1.306, 7.667], [0.724, 10.444, 12.961], [4.636, 3.828, 12.581], [5.619, 5.34, 8.764], [5.047, 1.123, 10.494], [3.482, 0.623, 10.208], [6.187, 6.485, 12.69], [3.418, 9.474, 7.748], [0.508, 7.296, 12.092], [8.483, 7.932, 8.692], [2.791, 6.299, 16.488], [4.455, 5.193, 6.196], [5.246, 6.572, 5.834], [1.819, 4.564, 6.561], [4.329, 3.744, 16.942], [4.248, 5.209, 7.854], [5.766, 9.224, 15.073], [0.953, 3.629, 10.733], [2.455, 4.128, 11.171], [10.488, 4.676, 11.518], [0.328, 7.123, 9.157], [3.668, 6.347, 11.922], [6.7, 1.453, 10.544], [2.687, 5.047, 13.839], [0.644, 3.569, 9.065], [4.739, 2.2, 7.91], [10.146, 8.079, 6.783], [4.772, 8.794, 7.172], [9.886, 6.127, 11.978], [6.522, 4.073, 8.245], [7.016, 1.912, 6.633], [3.622, 9.763, 9.35], [6.17, 6.789, 8.292], [7.239, 0.259, 11.474], [5.922, 2.996, 7.154], [5.887, 7.631, 6.919], [0.556, 1.563, 12.975], [8.675, 8.676, 7.266], [2.509, 0.665, 16.077], [8.685, 10.321, 7.315], [9.583, 1.994, 13.558], [0.257, 4.085, 6.458], [2.465, 3.141, 7.082], [9.395, 10.31, 15.437], [2.119, 8.528, 7.601], [7.323, 1.287, 9.082], [10.026, 3.853, 7.911], [3.101, 0.407, 7.014], [5.366, 3.873, 5.894], [5.198, 6.764, 11.468], [0.922, 7.451, 7.663], [6.097, 3.104, 12.786], [6.782, 2.909, 11.269], [9.201, 5.213, 8.312], [3.35, 4.786, 12.374], [5.472, 5.587, 10.334], [3.167, 1.871, 7.762], [7.318, 8.254, 6.429], [9.586, 2.24, 22.977], [8.231, 9.244, 24.438], [2.981, 5.74, 24.447], [8.231, 5.74, 24.439], [9.599, 5.739, 22.97], [6.93, 3.988, 24.076], [9.599, 9.241, 22.968], [9.987, 6.879, 17.665], [10.003, 4.256, 17.498], [6.831, 9.454, 20.582], [1.684, 7.49, 24.077], [6.936, 7.491, 24.068], [9.219, 4.524, 19.856], [8.173, 0.504, 22.487], [5.781, 2.242, 24.505], [6.991, 1.96, 17.346], [8.441, 5.595, 18.119], [2.923, 3.983, 22.496], [1.562, 4.269, 18.961], [1.676, 0.492, 24.084], [6.903, 9.408, 13.706], [5.227, 2.447, 16.705], [7.198, 3.754, 18.416], [1.526, 2.565, 20.718], [7.115, 7.412, 20.478], [0.529, 2.24, 24.507], [5.452, 3.988, 22.692], [5.376, 0.416, 20.196], [10.49, 2.907, 19.252], [4.347, 5.741, 22.975], [0.203, 3.988, 22.694], [5.791, 5.746, 24.497], [2.097, 7.598, 14.41], [4.065, 2.066, 20.824], [2.935, 7.492, 22.493], [5.451, 0.494, 22.692], [4.335, 2.242, 22.984], [9.349, 2.122, 20.823], [2.234, 0.696, 20.398], [6.647, 5.522, 20.816], [5.792, 9.239, 24.498], [5.073, 5.087, 16.357], [5.462, 7.492, 22.681], [9.158, 9.68, 18.43], [6.93, 0.493, 24.076], [4.213, 9.3, 20.925], [4.346, 9.242, 22.976], [10.44, 8.35, 19.272], [2.972, 2.243, 24.465], [3.002, 7.651, 20.32], [8.174, 3.981, 22.488], [7.475, 3.739, 20.482], [0.54, 5.744, 24.501], [3.763, 5.769, 20.825], [2.98, 9.243, 24.449], [6.582, 0.469, 18.609], [0.203, 0.495, 22.693], [2.922, 0.504, 22.498], [3.097, 3.907, 20.244], [6.038, 1.598, 13.391], [1.678, 3.988, 24.083], [8.223, 2.242, 24.456], [8.996, 1.66, 18.306], [0.214, 7.491, 22.684], [6.647, 6.872, 18.404], [8.186, 7.493, 22.483], [8.376, 0.371, 20.054], [1.084, 5.69, 17.599], [8.108, 5.343, 16.063], [0.539, 9.238, 24.5], [4.115, 3.969, 18.539], [1.618, 9.223, 20.318], [1.984, 8.756, 12.695], [8.877, 7.058, 19.836], [1.444, 6.854, 19.318], [3.068, 9.746, 17.379], [6.759, 1.858, 20.673], [7.955, 0.604, 14.323], [9.073, 5.95, 13.387], [5.066, 6.976, 17.102], [6.255, 7.575, 15.406], [7.236, 6.005, 14.253], [6.552, 0.039, 15.792], [4.616, 8.949, 16.379], [3.667, 0.386, 18.922], [1.126, 9.179, 17.56], [5.447, 10.056, 12.282], [9.546, 3.789, 15.236], [10.292, 0.274, 17.124], [9.57, 9.417, 20.882], [0.472, 2.2, 16.249], [4.506, 9.415, 13.952], [0.974, 1.07, 18.826], [8.084, 2.258, 15.693], [0.733, 5.402, 15.47], [3.877, 7.929, 18.535]]}, "structure_after_r2SCAN": {"cell_angstrom": [10.5, 10.5, 30.0], "elements": "O Si O O O O Si O O O Si O O O Si O O Si O Si O Si O O O Si O Si Si O Si Si O O O O Si O O O O O Si O O O O O Si Si Si Si O O O O O O O O Si O O Si Si Si O O Si O Si O Hf O O O Hf Hf Hf O O O Hf Hf O O O Hf Hf O O Hf O O O O Hf O O Hf Hf Hf O O O O O O Hf O Hf O O O O O Hf O Hf Hf O Hf O Hf O O O O O O Hf O Hf O O O O O Hf Hf O O O O Ce O O Zr O Zr O Zr O Zr O O O O Zr Ce Zr O O O O O O O", "tags": "101011110110010110111010100010111101110000100001001010100100000101101100222222211122122112121111122112221122211121212121212121212211221212111211111111111111111111111111", "positions_angstrom": [[6.899, 3.805, 13.654], [9.276, 6.598, 9.21], [3.054, 0.038, 11.672], [2.996, 5.014, 5.493], [0.439, 1.96, 11.286], [4.88, 8.122, 11.105], [1.647, 5.658, 14.87], [1.24, 1.837, 13.835], [1.563, 6.036, 7.224], [8.775, 6.348, 10.709], [1.437, 1.549, 15.445], [9.256, 2.443, 7.778], [2.486, 1.594, 9.218], [2.294, 2.78, 16.089], [8.118, 1.306, 7.667], [0.452, 10.102, 12.618], [4.489, 3.634, 12.572], [5.619, 5.34, 8.764], [4.982, 1.017, 10.47], [3.394, 0.604, 10.202], [5.977, 6.271, 12.619], [3.418, 9.474, 7.748], [0.461, 7.033, 12.042], [8.483, 7.932, 8.692], [2.224, 5.783, 16.405], [4.455, 5.193, 6.196], [5.246, 6.572, 5.834], [1.819, 4.564, 6.561], [3.772, 3.132, 16.786], [4.248, 5.209, 7.854], [5.303, 8.776, 14.901], [0.788, 3.452, 10.72], [2.296, 3.831, 11.193], [10.315, 4.468, 11.538], [0.328, 7.123, 9.157], [3.45, 6.088, 11.937], [6.637, 1.293, 10.533], [2.397, 4.71, 13.792], [0.644, 3.569, 9.065], [4.739, 2.2, 7.91], [10.146, 8.079, 6.783], [4.772, 8.794, 7.172], [9.76, 5.951, 11.95], [6.522, 4.073, 8.245], [7.016, 1.912, 6.633], [3.622, 9.763, 9.35], [6.17, 6.789, 8.292], [7.078, 0.04, 11.47], [5.922, 2.996, 7.154], [5.887, 7.631, 6.919], [0.196, 1.203, 12.722], [8.675, 8.676, 7.266], [1.952, 0.041, 15.777], [8.685, 10.321, 7.315], [9.182, 1.523, 13.263], [0.257, 4.085, 6.458], [2.465, 3.141, 7.082], [8.957, 9.71, 15.054], [2.119, 8.528, 7.601], [7.323, 1.287, 9.082], [10.026, 3.853, 7.911], [3.101, 0.407, 7.014], [5.366, 3.873, 5.894], [4.948, 6.559, 11.451], [0.922, 7.451, 7.663], [5.926, 2.872, 12.743], [6.697, 2.728, 11.276], [9.201, 5.213, 8.312], [3.158, 4.524, 12.38], [5.321, 5.456, 10.307], [3.167, 1.871, 7.762], [7.318, 8.254, 6.429], [8.87, 1.514, 22.691], [7.515, 8.518, 24.151], [2.264, 5.014, 24.161], [7.515, 5.014, 24.153], [8.883, 5.013, 22.684], [6.213, 3.262, 23.79], [8.883, 8.515, 22.682], [9.391, 6.206, 17.45], [9.405, 3.61, 17.245], [6.139, 8.752, 20.281], [0.968, 6.764, 23.791], [6.22, 6.765, 23.782], [8.597, 3.815, 19.638], [7.456, -0.222, 22.201], [5.065, 1.516, 24.219], [6.4, 1.224, 16.995], [7.822, 4.932, 17.943], [2.207, 3.257, 22.21], [0.936, 3.573, 18.72], [0.96, -0.234, 23.798], [6.442, 8.996, 13.508], [4.678, 1.879, 16.389], [6.628, 3.075, 18.119], [0.839, 1.834, 20.452], [6.471, 6.724, 20.236], [-0.188, 1.514, 24.22], [4.736, 3.262, 22.406], [4.699, -0.28, 19.896], [9.846, 2.21, 18.994], [3.63, 5.015, 22.688], [-0.513, 3.262, 22.408], [5.075, 5.02, 24.211], [1.663, 7.219, 14.406], [3.37, 1.325, 20.557], [2.219, 6.766, 22.207], [4.734, -0.232, 22.406], [3.618, 1.516, 22.698], [8.655, 1.399, 20.525], [1.564, -0.029, 20.13], [6.017, 4.814, 20.479], [5.076, 8.513, 24.212], [4.452, 4.529, 16.272], [4.745, 6.766, 22.394], [8.512, 8.988, 18.114], [6.213, -0.233, 23.79], [3.508, 8.628, 20.647], [3.63, 8.516, 22.69], [9.777, 7.665, 18.996], [2.256, 1.517, 24.179], [2.364, 6.96, 20.045], [7.457, 3.255, 22.202], [6.809, 3.011, 20.179], [-0.177, 5.018, 24.215], [3.09, 5.066, 20.546], [2.264, 8.517, 24.162], [5.921, -0.199, 18.319], [-0.514, -0.231, 22.407], [2.205, -0.222, 22.212], [2.429, 3.185, 20.005], [5.752, 1.344, 13.281], [0.962, 3.262, 23.797], [7.507, 1.516, 24.17], [8.362, 0.97, 17.994], [-0.503, 6.765, 22.398], [6.069, 6.248, 18.164], [7.47, 6.767, 22.197], [7.692, -0.334, 19.755], [0.496, 5.033, 17.393], [7.615, 4.873, 15.882], [-0.178, 8.512, 24.214], [3.566, 3.204, 18.39], [0.946, 8.514, 20.044], [1.845, 8.508, 12.738], [8.248, 6.35, 19.607], [0.817, 6.174, 19.076], [2.438, 9.068, 17.089], [6.079, 1.145, 20.389], [7.613, 0.157, 13.996], [8.891, 5.856, 13.312], [4.538, 6.434, 16.88], [5.85, 7.17, 15.256], [7.072, 5.82, 14.141], [6.109, -0.418, 15.586], [4.098, 8.444, 16.129], [2.99, -0.3, 18.625], [0.493, 8.518, 17.26], [5.144, 9.851, 12.126], [9.022, 3.261, 15.037], [9.685, -0.39, 16.867], [8.861, 8.71, 20.588], [-0.089, 1.571, 16.029], [4.067, 9.047, 13.733], [0.314, 0.364, 18.545], [7.638, 1.703, 15.425], [0.25, 4.881, 15.235], [3.309, 7.319, 18.286]]}, "run_times": ["melt and quench of 2 cells with the learned potential PET-MAD, 64 runs (168 atoms): 2,177 to 7,781 s each on 4 vCPUs (AMD EPYC, Intel Xeon).", "r²SCAN relaxation, 128 runs (168 atoms): 385 to 3,536 s each on 16 vCPUs (AMD EPYC, Intel Xeon).", "HSE06 single point, 4 runs (168 atoms): 550 to 2,776 s each on 16 vCPUs (AMD EPYC, Intel Xeon)."]}